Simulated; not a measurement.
{"formula": "Ti4TaC4", "space_group": "I4/m", "property": "surface energy and work function", "of": {"face": "(0 0 1)", "termination": "Ti4TaC4, with Ti4TaC4 at 2.15 Å beneath it as cut"}, "method": {"name": "r²SCAN on a slab", "program": "dft", "known_error": "In our r²SCAN tests, work functions were 0.2 eV too low on average and up to 0.7 (37 faces of 16 crystals), and five elements' mean surface energies within 21% of measurement; compounds' are untested."}, "notes": ["The surface stress is rough: in our test on one face of a metal, it went from 0.8 to 1.9 N/m with the mesh and the thickness.", "The cut breaks 25.1 Ti–Ti (3.01 to 3.02 Å), 16.7 Ti–C (2.16 Å) and 16.7 Ti–Ta (3.16 Å) bonds per nm², for the two new faces together.", "The slab is bare and stoichiometric. A learned potential (PET-OMat) chose its cut and starting positions, from which r²SCAN relaxed it. A reconstruction may have been missed, and no other thickness was tried.", "The values leave out spin–orbit coupling."], "values": {"surface_energy_J_per_m2": 1.85, "work_function_eV": 3.89, "tensile_surface_stress_averaged_over_directions_N_per_m": 3.9, "outer_atoms_move_out_from_slab_middle_A": {"C": 0.07, "Ti": -0.07, "Ta": -0.18}}, "structure": {"cell": {"a": 6.916, "c": 4.305}, "sites": [["Ti", "8h", 0.1852, 0.3892, 0], ["Ta", "2a", 0, 0, 0], ["C", "8h", 0.0985, 0.7017, 0]], "relaxed_in": "r²SCAN", "starting_structure": "a calculated one from the Alexandria database", "slab": {"atoms": 45, "thickness_A": 10.8, "surface_cell": {"a": 6.92, "b": 6.92, "gamma": 90.0}}}, "ground_state": {"method": "r²SCAN", "program": "dft", "energy_above_hull_meV_per_atom": 55, "magnetic_order": "none"}, "run_times": {"this_property": ["The learned potential PET-OMat, first guess at the structure, which DFT may not use (9 atoms): 14 s on 4 vCPUs (Intel Xeon).", "The learned potential PET-OMat, screening and relaxations of candidate slabs, 3 runs (at most 112 atoms): from 35 s (1 face) to 2.2 min (14 faces) on 16 vCPUs, summing to 3.8 min.", "r²SCAN relaxation in a fixed cell (45 atoms, 36 k-points, cell with vacuum, 6 steps): 54 s on 4 vCPUs (AMD EPYC).", "r²SCAN relaxation in a fixed cell, 3 runs (cell with vacuum): from 35 s (27 atoms, 49 k-points, 6 steps) to 66 s (54 atoms, 36 k-points, 7 steps) on 16 vCPUs, summing to 2.5 min.", "r²SCAN single point, 3 runs: from 31 s (45 atoms, 64 k-points, cell with vacuum) to 59 s (54 atoms, 78 k-points, cell with vacuum) on 16 vCPUs (AMD EPYC), summing to 2.3 min.", "r²SCAN single point, 5 runs: from 2.0 min (9 atoms, 2,178 k-points) to 4.6 min (9 atoms, 1,984 k-points) on 4 vCPUs (Intel Xeon), summing to 16 min.", "Together these used 3.5 vCPU-hours.", "These runs were for 4 cuts of its faces together."]}}